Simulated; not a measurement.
{"formula": "V12MnSi3", "space_group": "Pmmm", "property": "relaxed structure and formation energy", "method": {"name": "r²SCAN", "program": "dft", "known_error": "On magnetic metals in our tests, it missed measured formation enthalpies by 0.08 eV per atom and volumes by 2% on average."}, "notes": ["A learned potential took the relaxation's first steps, and DFT finished it. No distortion of lower symmetry was looked for, except any that an order of spins or orbitals brings, so the crystal may be unstable against one.", "The hull is built from a list of measured and predicted phases of these elements, in the same method. Most of those were relaxed by a learned potential and then loosely by DFT, which in a few left the potential's cell as it was.", "In our tests the cohesive energies of 22 transition metals missed by 0.4 eV per atom on average, and a compound carries its elements' errors in proportion.", "The states at the Fermi level are averaged over about 0.1 eV.", "A label such as V1 counts that element's sites, in the structure's order.", "The formation energy is relative to bcc V, antiferromagnetic δ-Mn (lower in r²SCAN than its usual form) and diamond Si.", "Our list of phases has no other structure of this formula, so none was compared.", "r²SCAN can give a metal moments that are too large, or that the real one lacks, and can choose the wrong order."], "structure": {"cell": {"a": 4.675, "b": 4.669, "c": 9.362}, "sites": [["V", "2m", 0, 0.2524, 0], ["V", "2n", 0, 0.2472, 0.5], ["V", "2s", 0.5, 0, 0.1202], ["V", "2s", 0.5, 0, 0.3711], ["V", "4x", 0.2541, 0.5, 0.2485], ["Mn", "1f", 0.5, 0.5, 0], ["Si", "1h", 0.5, 0.5, 0.5], ["Si", "2q", 0, 0, 0.2512]], "relaxed_in": "r²SCAN", "before_relaxation": {"source": "a calculated one from the Alexandria database", "space_group": "Pmmm", "cell": {"a": 4.687, "b": 4.693, "c": 9.389}, "sites": [["V", "2m", 0, 0.2529, 0], ["V", "2n", 0, 0.2445, 0.5], ["V", "2s", 0.5, 0, 0.1195], ["V", "2s", 0.5, 0, 0.371], ["V", "4x", 0.2535, 0.5, 0.2459], ["Mn", "1f", 0.5, 0.5, 0], ["Si", "1h", 0.5, 0.5, 0.5], ["Si", "2q", 0, 0, 0.2509]]}}, "values": {"formation_energy_eV_per_atom": -0.403, "energy_above_hull_meV_per_atom": null, "cohesive_energy_eV_per_atom": 4.98, "band_gap_eV": 0.0, "states_at_fermi_level_per_eV_per_atom": 0.86, "unenhanced_sommerfeld_coefficient_mJ_per_K2_per_mol_of_atoms": 2.02, "density_g_per_cm3": 6.1, "volume_Å3_per_atom": 12.77, "magnetic_order": "ferrimagnetic", "kind_of_order_is_decided_in_this_method": true, "net_moment_μB_per_formula_unit": 0.94, "dimensions_of_bonding": 3, "is_polar": false, "nearest_neighbours_Å": {"V–V": 2.25, "V–Mn": 2.59, "V–Si": 2.59}, "neighbours": {"V1 and V3": "10 V (2 at 2.25 to 2.36 and 8 at 2.85 to 2.87 Å), 2 Mn at 2.59 to 2.61 Å and 2 Si at 2.63 to 2.64 Å", "V2 and V4": "10 V (2 at 2.31 to 2.41 and 8 at 2.84 to 2.89 Å) and 4 Si at 2.59 to 2.63 Å", "V5": "10 V (2 at 2.30 to 2.38 and 8 at 2.84 to 2.89 Å), 1 Mn at 2.60 Å and 3 Si at 2.62 Å", "Mn": "12 V (4 at 2.59, 4 at 2.60 and 4 at 2.61 Å) [icosahedron]", "Si1 and Si2": "12 V at 2.59 to 2.64 Å [icosahedron]"}, "lowest_mixture_of_other_formulas": null, "energy_above_that_mixture_meV_per_atom": null}, "notes_on_the_results": {"notes": ["The relaxed crystal is itself among the listed phases, one from Alexandria."]}, "run_times": {"relaxation_and_ground_state": ["The learned potential PET-OMat, first guess at the structure, which DFT may not use (16 atoms): 9 s on 4 vCPUs (AMD EPYC).", "r²SCAN single point, 4 runs: from 16 s (16 atoms, 216 k-points, light settings) to 3.4 min (32 atoms, 140 k-points, spin-polarised, light settings) on 4 vCPUs, summing to 6.5 min.", "r²SCAN single point, 22 runs: from 11 s (16 atoms, 448 k-points) to 2.3 min (32 atoms, 224 k-points, spin-polarised) on 16 vCPUs, summing to 16 min.", "r²SCAN relaxation, 3 runs (16 atoms, 180 k-points): from 76 s (8 steps) to 3.8 min (spin-polarised, 7 steps) on 16 vCPUs, summing to 7.3 min.", "r²SCAN single point with band energies (16 atoms, 448 k-points, bands at 203 k-points, spin-polarised): 3.0 min on 16 vCPUs (AMD EPYC).", "Together these used 7.4 vCPU-hours."]}}